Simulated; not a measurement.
{"formula": "CsYSnI6", "space_group": "P312", "property": "orbital make-up of the electronic states", "method": {"name": "r²SCAN+rVV10, with Löwdin's projections of the states", "program": "our DFT code", "known_error": "In our tests on 61 crystals, our DFT code and VASP agreed within 0.05 eV on a centre and 1 point on a share nine times in ten, but another choice of orbitals often changes a share by 10 to 60% of itself, and typically moves a centre by 0.1 eV, or by 0.3 for an early metal's d and 0.7 for a metal's p."}, "notes": ["Our DFT code projects the states on free atoms' orbitals, made orthogonal by Löwdin's method, and our own script averages over energy, so counts and shares are approximate.", "A shell's centre is the mean energy of the middle 80% of its filled states, over all its element's atoms, and its marks are the means around their 10% and 90% points. Its count includes its share of the bonds, so a formally empty shell has one too.", "Energies are from the valence-band top, and states are counted down to −17 eV. A shell may have gaps between its marks, so its centre is a mean and needn't be a level. Weight in a distant band can pull a mark far out, and the centre too.", "The shares of the highest filled and the lowest empty state are means over any states that are degenerate with them. Those within 0.3 eV can differ, since a flatter band nearby can outweigh that state.", "The rest of the states lies in shells that aren't named, such as most elements' outer s, or in no orbital, as between the atoms. Most metals' empty p shells aren't projected on, so their neighbours' counts and shares take in part of that weight.", "The empty d shell of Cs isn't projected on, so the other atoms' shares take in part of that weight.", "The d shell of Y is wide enough to take in part of the neighbours' states, so its weight in the filled states can be too high.", "These states are calculated without spin–orbit coupling, which would split Cs 5p, I 5p and Sn 5p.", "The remaining notes are on the crystal's structure and ground state.", "The gap of a halide in r²SCAN+rVV10 is typically 25 to 35% too narrow, by our tests.", "With spin–orbit coupling a gap in r²SCAN+rVV10 is usually too narrow, so it needn't be nearer the real one than the gap without."], "structure": {"cell": {"a": 8.068, "c": 7.876}, "sites": [["Cs", "1a", 0, 0, 0], ["Y", "1d", "1/3", "2/3", 0.5], ["Sn", "1f", "2/3", "1/3", 0.5], ["I", "6l", 0.0121, 0.3879, 0.2709]], "relaxed_in": "r²SCAN+rVV10", "starting_structure": "a calculated one from the Alexandria database"}, "values": {"filled_shells": {"Cs 5p": {"electrons_per_atom": 6.0, "centre_eV": -7.8, "lower_mark_eV": -7.8, "upper_mark_eV": -7.8}, "Y 4d": {"electrons_per_atom": 1.8, "centre_eV": null, "lower_mark_eV": null, "upper_mark_eV": -1.3}, "Sn 5s": {"electrons_per_atom": 2.0, "centre_eV": -5.11, "lower_mark_eV": -7.5, "upper_mark_eV": -0.1}, "Sn 5p": {"electrons_per_atom": 1.6, "centre_eV": null, "lower_mark_eV": null, "upper_mark_eV": -1.7}, "I 5p": {"electrons_per_atom": 5.4, "centre_eV": -1.78, "lower_mark_eV": -3.0, "upper_mark_eV": -0.9}}, "shares_within_0.3_eV_of_the_valence_band_top_percent": {"I 5p": 73, "Sn 5s": 22, "Y 4d": 3, "the rest": 2}, "shares_within_0.3_eV_of_the_conduction_band_bottom_percent": {"Y 4d": 63, "Sn 5p": 22, "I 5p": 8, "the rest": 6}, "shares_of_the_highest_filled_state_percent": {"I 5p": 75, "Sn 5s": 22, "Y 4d": 2, "the rest": 1}, "shares_of_the_lowest_empty_state_percent": {"Y 4d": 45, "Sn 5p": 40, "I 5p": 7, "the rest": 8}}, "ground_state": {"method": "r²SCAN+rVV10", "program": "our DFT code", "energy_above_hull_meV_per_atom": 44, "magnetic_order": "none"}, "notes_on_the_results": {"notes": ["Part of Y 4d lies far down, among the s bands, which pull its lower mark down to −10.2 eV, and can pull its centre too, which comes out at −2.76 eV, so neither is given as a value.", "Part of Sn 5p lies far down, among the s bands, which pull its lower mark down to −11.4 eV, and can pull its centre too, which comes out at −3.56 eV, so neither is given as a value.", "The highest energy at which Cs 5p holds most of the states is −7.74 eV, and the next band begins 1.35 eV above that."]}, "run_times": {"this_property": ["Our DFT code, r²SCAN+rVV10 single point with density of states (9 atoms, 4×4×4 k-mesh, 448-point k-mesh for the density of states): 55 s on 16 vCPUs (Intel Xeon)."]}}